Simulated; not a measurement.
{"formula": "Y3Sc3CoIn2", "space_group": "P-62m", "property": "relaxed structure and formation energy", "method": {"name": "r²SCAN", "program": "dft", "known_error": "On magnetic metals in our tests, it missed measured formation enthalpies by 0.08 eV per atom and volumes by 2% on average. Its competing phases and elements may have used any of our builds. Put on one zero, their energies agreed within 0.13 meV per atom in nine of ten, but about one magnetic run in fifty ended in another state."}, "notes": ["A learned potential took the relaxation's first steps, and DFT finished it. No distortion of lower symmetry was looked for, except any that an order of spins or orbitals brings, so the crystal may be unstable against one.", "The hull is built from a list of measured and predicted phases of these elements, in the same method. Most of those were relaxed by a learned potential and then loosely by DFT, which in a few left the potential's cell as it was.", "In our tests the cohesive energies of 22 transition metals missed by 0.4 eV per atom on average, and a compound carries its elements' errors in proportion.", "The states at the Fermi level are averaged over about 0.1 eV.", "Our list of phases has no other structure of this formula, so none was compared.", "r²SCAN puts the magnetic metals Cr, Fe and Co too low in energy beside many of their compounds, so one that has been made can seem unstable, most of all where that element is among its competing phases. In our tests, the formation energies of CoSb, Co₂P, Zr₂Co, HfCo₂, FeGe, FeSi and Cr₃Si lay about 0.1 to 0.2 eV per atom above measured ones, but those of Pt's alloys with Cr or Fe (CrPt₃, FePt, FePt₃ and Fe₃Pt) lay about as far below.", "r²SCAN can give a metal moments that are too large, or that the real one lacks, and can choose the wrong order."], "structure": {"cell": {"a": 8.333, "c": 3.735}, "sites": [["Y", "3f", 0.3936, 0, 0], ["Sc", "3g", 0.7728, 0, 0.5], ["Co", "1a", 0, 0, 0], ["In", "2d", "1/3", "2/3", 0.5]], "relaxed_in": "r²SCAN", "before_relaxation": {"source": "a calculated one from the Alexandria database", "space_group": "P-62m", "cell": {"a": 8.348, "c": 3.73}, "sites": [["Y", "3f", 0.3924, 0, 0], ["Sc", "3g", 0.7753, 0, 0.5], ["Co", "1a", 0, 0, 0], ["In", "2d", "1/3", "2/3", 0.5]]}}, "values": {"formation_energy_eV_per_atom": -0.37, "energy_above_hull_meV_per_atom": 32, "cohesive_energy_eV_per_atom": 4.14, "band_gap_eV": 0.0, "states_at_fermi_level_per_eV_per_atom": 0.66, "unenhanced_sommerfeld_coefficient_mJ_per_K2_per_mol_of_atoms": 1.57, "density_g_per_cm3": 5.1, "volume_Å3_per_atom": 24.96, "magnetic_order": "ferromagnetic", "kind_of_order_is_decided_in_this_method": true, "net_moment_μB_per_formula_unit": 2.15, "dimensions_of_bonding": 3, "is_polar": false, "nearest_neighbours_Å": {"Sc–Co": 2.66, "Y–In": 3.17}, "neighbours": {"Y": "4 In at 3.17 Å, 1 Co at 3.28 Å, 6 Sc (4 at 3.41 and 2 at 3.67 Å) and 2 Y at 3.74 Å", "Sc": "2 Co at 2.66 Å (89° apart), 2 Sc at 3.28 Å, 2 In at 3.31 Å and 6 Y (4 at 3.41 and 2 at 3.67 Å)", "Co": "6 Sc at 2.66 Å and 3 Y at 3.28 Å", "In": "6 Y at 3.17 Å, 3 Sc at 3.31 Å and 2 In at 3.74 Å"}, "shortest_distances_of_other_pairs_Å": {"Co–Co": 3.74}, "lowest_mixture_of_other_formulas": [{"formula": "Y8CoIn3", "space_group": "P6_3mc", "share_of_atoms": 0.5, "formation_energy_eV_per_atom": -0.428, "structure_is_from": "the Materials Project"}, {"formula": "Sc3In", "space_group": "P6_3/mmc", "share_of_atoms": 0.222, "formation_energy_eV_per_atom": -0.382, "structure_is_from": "the Materials Project"}, {"formula": "Sc8CoIn3", "space_group": "P6_3mc", "share_of_atoms": 0.167, "formation_energy_eV_per_atom": -0.425, "structure_is_by_analogy": true}, {"formula": "ScCo", "space_group": "Pm-3m", "share_of_atoms": 0.111, "formation_energy_eV_per_atom": -0.295, "structure_is_from": "the Materials Project"}], "energy_above_that_mixture_meV_per_atom": 32}, "notes_on_the_results": {"notes": ["The formation energy is relative to hcp Y (ferromagnetic in r²SCAN, unlike the real metal; the moments lower that metal by about 40 meV per Y atom), hcp Sc (ferromagnetic in r²SCAN, unlike the real metal; the moments lower that metal by about 40 meV per Sc atom), ferromagnetic fcc Co (lower in r²SCAN than its usual form) and tetragonal In."]}, "run_times": {"relaxation_and_ground_state": ["The learned potential PET-OMat, first guess at the structure, which DFT may not use (9 atoms): 14 s on 4 vCPUs (AMD EPYC).", "r²SCAN single point, 8 runs (9 atoms): from 13 s (275 k-points, light settings) to 67 s (468 k-points, spin-polarised) on 4 vCPUs (AMD EPYC), summing to 5.8 min.", "r²SCAN single point, 7 runs (spin-polarised): from 23 s (9 atoms, 576 k-points, light settings) to 12 min (36 atoms, 144 k-points, light settings) on 16 vCPUs (AMD EPYC), summing to 23 min.", "r²SCAN relaxation, 4 runs (spin-polarised): from 26 s (9 atoms, 250 k-points, 5 steps) to 2.4 min (36 atoms, 42 k-points, 6 steps) on 16 vCPUs (AMD EPYC), summing to 4.8 min.", "r²SCAN single point, 2 runs (18 atoms, spin-polarised, light settings): 48 s (150 k-points) and 77 s (216 k-points) on 16 vCPUs (AMD EPYC).", "r²SCAN single point with band energies (9 atoms, 468 k-points, bands at 108 k-points, spin-polarised): 39 s on 16 vCPUs (AMD EPYC).", "Together these used 8.6 vCPU-hours."]}}